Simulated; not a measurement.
{"formula": "Rb3Sc(AsO4)2", "space_group": "P-3m1", "property": "spin–orbit splittings at the band edges", "method": {"name": "r²SCAN with spin–orbit coupling", "program": "dft", "known_error": "In our tests on 11 semiconductors with no atom heavier than tellurium, r²SCAN's split-off energies were typically 5% under the measured ones (in Carrier and Wei, arXiv:cond-mat/0403409), while its gaps are usually too narrow, and its spin splittings have had only one test against measurement (Sakano et al., arXiv:1205.3005)."}, "notes": ["The bands, and so the gap, were made self-consistent with spin–orbit coupling, with no atom moved.", "The crystal has an inversion, which with time reversal keeps every level twofold, so no band's spins are split.", "The remaining notes are on the crystal's structure and ground state.", "The gap in r²SCAN is typically 20 to 30% too narrow, by our tests."], "values": {"r²SCAN_gap_without_the_coupling_eV": 4.59, "r²SCAN_gap_with_the_coupling_eV": 4.59, "valence_top_at": "K", "conduction_bottom_at": "Γ", "valence_spin_splitting_meV": 0, "valence_spin_splitting_coefficient_α_eV_Å": 0, "conduction_spin_splitting_meV": 0, "conduction_spin_splitting_coefficient_α_eV_Å": 0}, "structure": {"cell": {"a": 5.751, "c": 7.98}, "sites": [["Rb", "1a", 0, 0, 0], ["Rb", "2d", "1/3", "2/3", 0.2704], ["Sc", "1b", 0, 0, 0.5], ["As", "2d", "1/3", "2/3", 0.7246], ["O", "2d", "1/3", "2/3", 0.9319], ["O", "6i", 0.1728, 0.8272, 0.6518]], "relaxed_in": "r²SCAN", "starting_structure": "a calculated one from the Alexandria database"}, "ground_state": {"method": "r²SCAN", "program": "dft", "energy_above_hull_meV_per_atom": 0, "magnetic_order": "none"}, "notes_on_the_results": {"notes": ["Without the coupling, the valence edge at K has three levels within 291 meV. With it, the second pair of levels there lies 285 meV lower than the first, and the third 297 meV lower. The closest fit to one threefold level has a split-off energy of 18 meV. That doesn't count as a value, since unrelated levels can fit so small an energy by chance.", "Without the coupling, the conduction edge isn't a threefold level that lies clear of the other bands, so it gets no split-off energy."]}, "run_times": {"this_property": ["r²SCAN+SOC single point with band energies (14 atoms, 48 k-points, with a search for the band edges over many further k-points): 8 s on 16 vCPUs (Intel Xeon)."]}}